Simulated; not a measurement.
{"formula": "SrAlSb2", "space_group": "C2/c", "property": "Mössbauer parameters", "of": {"nucleus": "121Sb"}, "method": {"name": "r²SCAN+rVV10", "program": "dft", "known_error": "In our tests its isomer shifts missed 16 measured ones by 0.5 mm/s on average, and its quadrupole couplings missed 83 measured ones of various elements, three of them Sb's, by 10% in the median."}, "notes": ["The parameters are for atoms at rest. Velocities are for the γ ray of 37.13 keV. The coupling is eQVzz, for the ground level's tabulated quadrupole moment Q of −543 mb (Stone, IAEA, INDC(NDS)-0833, 2021). A site's number counts its element's sites in the structure's order.", "The isomer shift is against InSb, from the density at the nucleus by a straight line that is fitted to the measured shifts of 16 sites. In our tests that line put InSb itself at +0.47 mm/s, and not at zero. How well it ranks similar crystals hasn't been tested.", "Spin–orbit coupling is left out, which can move the gradients at and beside Sb. In our tests it moved some heavy elements' by next to nothing, and Bi's in Bi₂Se₃ by over half.", "Where the asymmetry is near 1, the signs and Vzz's axis say little.", "The remaining notes are on the crystal's structure and ground state.", "Without spin–orbit coupling, a narrow gap in r²SCAN+rVV10 of a compound of Sb, Te, Hg or Tl can be too wide as well as too narrow."], "values": {"sites": {"Sb1": {"isomer_shift_mm_per_s": 0.49, "quadrupole_coupling_mm_per_s": 8.75, "Vzz_1e21_V_per_m2": -20.0, "asymmetry": 0.81, "Vzz_axis": "at 85° to its shortest bond (to Al)"}, "Sb2": {"isomer_shift_mm_per_s": 0.96, "quadrupole_coupling_mm_per_s": 8.8, "Vzz_1e21_V_per_m2": -20.1, "asymmetry": 0.03, "Vzz_axis": "at 89° to its shortest bond (to Al)"}, "Sb3": {"isomer_shift_mm_per_s": 0.27, "quadrupole_coupling_mm_per_s": -15.32, "Vzz_1e21_V_per_m2": 34.9, "asymmetry": 0.26, "Vzz_axis": "towards a neighbouring Sb"}, "Sb4": {"isomer_shift_mm_per_s": 0.05, "quadrupole_coupling_mm_per_s": -17.46, "Vzz_1e21_V_per_m2": 39.8, "asymmetry": 0.3, "Vzz_axis": "towards a neighbouring Sb"}, "Sb5": {"isomer_shift_mm_per_s": 0.99, "quadrupole_coupling_mm_per_s": -5.37, "Vzz_1e21_V_per_m2": 12.3, "asymmetry": 0.55, "Vzz_axis": "at 48° to its shortest bond (to Al)"}}, "mean_isomer_shift_mm_per_s": 0.51}, "structure": {"cell": {"a": 11.101, "b": 12.896, "c": 15.369, "beta": 109.96}, "sites": [["Sr", "8f", 0.0262, 0.2067, 0.3825], ["Sr", "8f", 0.2056, 0.4613, 0.1311], ["Al", "8f", 0.0616, 0.1551, 0.6455], ["Al", "8f", 0.1752, 0.4088, 0.8338], ["Sb", "4e", 0, 0.4433, 0.25], ["Sb", "4e", 0, 0.9794, 0.25], ["Sb", "8f", 0.119, 0.2881, 0.9587], ["Sb", "8f", 0.138, 0.0269, 0.5377], ["Sb", "8f", 0.2444, 0.292, 0.7155]], "relaxed_in": "r²SCAN+rVV10", "starting_structure": "a calculated one from the Alexandria database"}, "ground_state": {"method": "r²SCAN+rVV10", "program": "dft", "energy_above_hull_meV_per_atom": 102, "magnetic_order": "none"}, "notes_on_the_results": {"notes": ["By Löwdin's projections, Sb2's valence shell holds 1.44 s and 3.84 p electrons, of which the p orbital along the axis of Vzz holds 1.44 electrons, and the two across it 1.20 each on average; Sb3's valence shell holds 1.52 s and 3.60 p electrons, of which the p orbital along the axis of Vzz holds 0.97 electrons, and the two across it 1.31 each on average; Sb4's valence shell holds 1.54 s and 3.57 p electrons, of which the p orbital along the axis of Vzz holds 0.94 electrons, and the two across it 1.31 each on average. These counts move charge from anions to cations, so they compare only between sites with like neighbours, and to about 0.03 electron. In our tests such counts followed large changes of a gradient, but not always those of about 10%. In a few test crystals an s electron was worth about −19 mm/s of shift, and a p electron +1."]}, "run_times": {"this_property": ["r²SCAN+rVV10 single point with electric field gradients (32 atoms, 45 k-points): 35 s on 16 vCPUs (Intel Xeon).", "r²SCAN+rVV10 single point (32 atoms, 45 k-points): 33 s on 16 vCPUs (AMD EPYC).", "Together these used 18 vCPU-minutes."]}}